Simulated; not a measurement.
{"formula": "CaMg4In15", "space_group": "P4/mmm", "property": "plasma frequency and Fermi velocity", "method": {"name": "r²SCAN", "program": "The DFT code and BoltzTraP2 26.3.1", "known_error": "In our tests on 28 metals, its plasma frequencies missed the measured ones by 13% in the median and were mostly too high, most of all in the magnets Fe and FeSn, at 1.7 and 2.6 times the measured."}, "notes": ["BoltzTraP2 interpolated the bands from 1965 irreducible k-points. The sums over the Fermi surface are at 300 K, without spin–orbit coupling. The plasma frequency is Drude's, unscreened. All electrons are taken to have one mean free path λ, which isn't calculated. Correlations that make electrons heavier are left out."], "values": {"plasma_frequency_eV": 6.87, "rms_fermi_velocity_1e5_m_per_s": 10.7, "resistivity_times_mean_free_path_1e-16_ohm_m2": 11.8, "lowest_plasma_frequency_eV": 6.19, "highest_plasma_frequency_eV": 7.19, "resistivity_times_mean_free_path_along_best_axis_1e-16_ohm_m2": 10.8, "resistivity_times_mean_free_path_along_worst_axis_1e-16_ohm_m2": 14.4}, "structure": {"cell": {"a": 4.618, "c": 23.053}, "sites": [["Ca", "1a", 0, 0, 0], ["Mg", "2g", 0, 0, 0.2016], ["Mg", "2g", 0, 0, 0.4012], ["In", "1c", 0.5, 0.5, 0], ["In", "2e", 0, 0.5, 0.5], ["In", "2h", 0.5, 0.5, 0.2026], ["In", "2h", 0.5, 0.5, 0.4012], ["In", "4i", 0, 0.5, 0.1051], ["In", "4i", 0, 0.5, 0.3016]], "relaxed_in": "r²SCAN", "starting_structure": "a calculated one from the Alexandria database"}, "ground_state": {"method": "r²SCAN", "program": "dft", "energy_above_hull_meV_per_atom": 20, "magnetic_order": "none"}, "notes_on_the_results": {"notes": ["The plasma frequency is 7.19 eV in the ab plane and 6.19 along c, with a root mean square of 6.87. On their own k-mesh, these sums have 0.39 states per eV and atom at the Fermi level.", "The resistivity times λ is 10.8 × 10⁻¹⁶ Ω m² in the ab plane and 14.4 along c, with a harmonic mean of 11.8."]}, "run_times": {"this_property": ["r²SCAN single point with band energies, 12 runs (20 atoms, 98 k-points): from 14 s (bands at 28 k-points) to 2.3 min (bands at 768 k-points) on 16 vCPUs (AMD EPYC), summing to 15 min.", "BoltzTraP2, band interpolation and Boltzmann transport, 6 runs (20 atoms, 14 bands): from 10 s (28 irreducible k-points) to 42 s (1,965 irreducible k-points) on 4 vCPUs (AMD EPYC), summing to 2.0 min.", "Together these used 4.2 vCPU-hours."]}}